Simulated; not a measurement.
{"formula": "MgZrCu", "space_group": "I4mm", "property": "optical response and colour of a metal", "method": {"name": "r²SCAN", "program": "dft", "known_error": "In our tests on 21 metals, its reflectance near 633 nm missed the measured one by 4 percentage points in the median, but by 19 to 28 in copper, TiN and AuAl₂, and in an earlier test by 38 in VN."}, "notes": ["The spectrum is that of independent particles, without local fields or spin–orbit coupling. The free electrons' damping isn't calculated, but taken as 0.1 eV. The transitions between bands are smeared by 0.1 eV, and their lifetimes, which would smooth peaks and dips, are left out.", "A reflectance is a flat surface's at normal incidence, and the colour is that of its mirror reflection in daylight. They and ε are means over polarisations. The film is free-standing and has that mean ε, and the sunlight is AM1.5G. The sphere is far smaller than the wavelength, and a value for a range is a mean over photon energy. The dip is the lowest clear local minimum from 390 to 750 nm, and its place is only rough.", "r²SCAN puts the filled d bands of Cu too high, so any transitions from them begin too low, in a true metal by some tenths of an eV. These are the figures of the magnetic order that is given, and can change much with that order. The plasma energy and colour can be far off if the moments are false.", "The lowest plasmon is taken as the first energy at which ε₁ rises through zero with an ε₂ under 2, or under 5 if that zero is sharp. The strongest peak of energy loss can lie far higher. Over 8 eV ε₁ often grazes zero, so the plasmon can be many eV wide, and another zero could have counted. Its energy hasn't been tested against measurement.", "The remaining notes are on the crystal's structure and ground state.", "r²SCAN can give a metal moments that are too large, or that the real one lacks, and can choose the wrong order."], "caution": "The crystal's structure or ground state is in some doubt; see the notes after the results.", "structure": {"cell": {"a": 3.085, "c": 11.68}, "sites": [["Mg", "2a", 0, 0, 0], ["Zr", "2a", 0, 0, 0.2909], ["Cu", "2a", 0, 0, 0.6416]], "relaxed_in": "r²SCAN", "starting_structure": "a calculated one from the Alexandria database"}, "values": {"unscreened_plasma_energy_of_free_electrons_eV": 5.04, "least_unscreened_plasma_energy_over_polarisations_eV": 4.4, "polarisation_of_plasmon_and_onset": "across c", "lowest_plasmon_eV": 13.61, "interband_onset_eV": null, "reflectance_percent": {"450 nm": 53, "550 nm": 44, "633 nm": 47, "650 nm": 47}, "permittivity_at_633_nm": {"ε1": 0.39, "ε2": 13}, "dip_in_reflectance": {"wavelength_nm": 510, "reflectance_percent": 43}, "interband_ε2": {"0.5 eV": 40, "0.75 eV": 30, "1 eV": 26, "1.25 eV": 18, "1.5 eV": 15, "2 eV": 13, "3 eV": 13, "5 eV": 7.1}, "colour_CIELAB": {"L*": 73, "a*": 5, "b*": -5, "C*": 8}, "sunlight_absorbed_by_an_opaque_piece_percent": 43, "daylight_through_a_10_nm_film_percent": 33, "width_of_hyperbolic_range_eV": 0.0, "absorption_of_a_small_sphere_in_water_um2_per_um3": {"400 to 700 nm": 17, "700 to 1350 nm": 7.6}, "mean_interband_ε2_from_800_to_2500_nm": 25}, "ground_state": {"method": "r²SCAN", "program": "dft", "energy_above_hull_meV_per_atom": 97, "magnetic_order": "ferromagnetic", "kind_of_order_is_decided_in_this_method": false}, "notes_on_the_results": {"notes": ["The free electrons' plasma energy is 5.04 eV (5.3 across c and 4.4 along c). The plasmon is given for light polarised across c, where the crystal conducts best. That polarisation's ε₁ first rises through zero at 2.02 eV, but with an ε₂ of 13 that is too damped to count as a plasmon. The lowest zero that is sharp, or has little loss, is the plasmon at 13.61 eV.", "Up to 8 eV, the mean ε₂ of the transitions between bands has a local peak of 18 at 2.7 eV. For light polarised across c, the ε₂ of the transitions between bands is already over 1 at 0.3 eV, the lowest energy that is looked at, so no onset is given. A clear window, in which it stays under 1 just above the plasmon, is looked for only where the plasmon lies under 5 eV.", "At 633 nm, by axis, ε is −0.33 + 13i across c and 1.8 + 14i along c.", "Between 0.5 and 5 eV, a small sphere of it in water absorbs with its most prominent peak at 2.28 eV, where its cross-section for each volume is 16 μm² per μm³ and ε is 1.6 + 12i for the polarisation that absorbs most. By 5 eV that cross-section has risen further, to 74. The sphere's plasmon needs ε₁ near −3.5 and a small ε₂.", "From 1.72 eV to 2.02 eV, ε₁ is negative for one polarisation and positive for another, and that is the widest of several such stretches. But to count as hyperbolic it has to be larger in size than ε₂ in both, and no such range is 0.05 eV wide. Within that stretch it comes nearest at 1.85 eV, where ε is −1.2 + 13i across c and 1.3 + 14i along c.", "The remaining notes are on the crystal's structure and ground state.", "The magnetic order is undecided, since the lowest states are too close to rank with confidence."]}, "run_times": {"this_property": ["r²SCAN single point with independent-particle optics (3 atoms, 4,096 k-points, 44 bands, k·p interpolation between the k-points, spin-polarised): 2.0 min on 4 vCPUs (AMD EPYC)."]}}